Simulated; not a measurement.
{"formula": "Sr2NiAgAs2", "space_group": "P-6m2", "property": "relaxed structure and formation energy", "method": {"name": "r²SCAN", "program": "dft", "known_error": "On magnetic metals in our tests, it missed measured formation enthalpies by 0.08 eV per atom and volumes by 2% on average. Its competing phases and elements may have used any of our builds. Put on one zero, their energies agreed within 0.13 meV per atom in nine of ten, but about one magnetic run in fifty ended in another state."}, "notes": ["A learned potential took the relaxation's first steps, and DFT finished it. No distortion of lower symmetry was looked for, except any that an order of spins or orbitals brings, so the crystal may be unstable against one.", "The hull is built from a list of measured and predicted phases of these elements, in the same method. Most of those were relaxed by a learned potential and then loosely by DFT, which in a few left the potential's cell as it was.", "In our tests the cohesive energies of 22 transition metals missed by 0.4 eV per atom on average, and a compound carries its elements' errors in proportion.", "The states at the Fermi level are averaged over about 0.1 eV.", "A label such as As1 counts that element's sites, in the structure's order.", "Our list of phases has no other structure of this formula, so none was compared."], "caution": "Some of these results are doubtful; see the notes after them.", "structure": {"cell": {"a": 4.303, "c": 8.752}, "sites": [["Sr", "2g", 0, 0, 0.2401], ["Ni", "1c", "1/3", "2/3", 0], ["Ag", "1f", "2/3", "1/3", 0.5], ["As", "1d", "1/3", "2/3", 0.5], ["As", "1e", "2/3", "1/3", 0]], "relaxed_in": "r²SCAN", "before_relaxation": {"source": "a calculated one from the Open Quantum Materials Database", "space_group": "P-6m2", "cell": {"a": 4.347, "c": 8.746}, "sites": [["Sr", "2g", 0, 0, 0.238], ["Ni", "1c", "1/3", "2/3", 0], ["Ag", "1f", "2/3", "1/3", 0.5], ["As", "1d", "1/3", "2/3", 0.5], ["As", "1e", "2/3", "1/3", 0]]}}, "values": {"formation_energy_eV_per_atom": -0.836, "energy_above_hull_meV_per_atom": 68, "cohesive_energy_eV_per_atom": 3.64, "band_gap_eV": 0.0, "states_at_fermi_level_per_eV_per_atom": 0.51, "unenhanced_sommerfeld_coefficient_mJ_per_K2_per_mol_of_atoms": 1.2, "density_g_per_cm3": 5.82, "volume_Å3_per_atom": 23.39, "magnetic_order": "ferromagnetic", "kind_of_order_is_decided_in_this_method": false, "net_moment_μB_per_formula_unit": 0.15, "dimensions_of_bonding": 3, "is_polar": false, "nearest_neighbours_Å": {"Ag–As": 2.48, "Ni–As": 2.48, "Sr–Ni": 3.25}, "neighbours": {"Sr": "3 Ni at 3.25 Å, 6 As (3 at 3.25 and 3 at 3.37 Å) and 3 Ag at 3.37 Å [SrAs₆ octahedron, angles 79 to 99°]", "Ni": "3 As at 2.48 Å and 6 Sr at 3.25 Å [NiAs₃ trigonal plane]", "Ag": "3 As at 2.48 Å and 6 Sr at 3.37 Å [AgAs₃ trigonal plane]", "As1": "3 Ag at 2.48 Å and 6 Sr at 3.37 Å", "As2": "3 Ni at 2.48 Å and 6 Sr at 3.25 Å"}, "lowest_mixture_of_other_formulas": [{"formula": "SrAgAs", "space_group": "P6_3/mmc", "share_of_atoms": 0.5, "formation_energy_eV_per_atom": -0.923, "structure_is_from": "the Materials Project"}, {"formula": "Sr4As3", "space_group": "Pbam", "share_of_atoms": 0.259, "formation_energy_eV_per_atom": -1.353, "structure_is_from": "the Materials Project"}, {"formula": "SrNi5As3", "space_group": "Cmcm", "share_of_atoms": 0.167, "formation_energy_eV_per_atom": -0.551, "structure_is_from": "the Materials Project"}, {"formula": "Ni", "share_of_atoms": 0.074}], "energy_above_that_mixture_meV_per_atom": 68}, "notes_on_the_results": {"notes": ["Through its 6 As, Sr shares faces with 2 Sr, edges with 6 Sr, 3 Ni and 3 Ag, and corners with 12 Sr (Sr–As–Sr 135 to 137°), 3 Ni and 3 Ag. Through its 3 As, Ni shares edges with 6 Sr, and corners with 6 Sr and 6 Ni (Ni–As–Ni 120°). Through its 3 As, Ag shares edges with 6 Sr, and corners with 6 Sr and 6 Ag (Ag–As–Ag 120°).", "The formation energy is relative to fcc Sr (ferromagnetic in r²SCAN, unlike the real metal; the moments lower that metal by about 8 meV per Sr atom), ferromagnetic fcc Ni, fcc Ag and black As (not its usual form).", "The magnetic order is undecided, since the lowest states are too close to rank with confidence. DFT often gives a metal weak moments that the real one lacks, so this one's may not be real."]}, "run_times": {"relaxation_and_ground_state": ["The learned potential PET-OMat, first guess at the structure, which DFT may not use (6 atoms): 12 s on 4 vCPUs (AMD EPYC).", "r²SCAN single point, 10 runs: from 10 s (6 atoms, 405 k-points, light settings) to 41 s (6 atoms, 864 k-points, spin-polarised) on 4 vCPUs (AMD EPYC), summing to 3.6 min.", "r²SCAN single point, 2 runs (12 atoms, spin-polarised, light settings): 31 s (250 k-points) and 40 s (300 k-points) on 16 vCPUs (AMD EPYC).", "r²SCAN relaxation, 2 runs (6 atoms): 11 s (405 k-points, spin-polarised, 5 steps) and 12 s (864 k-points, 4 steps) on 16 vCPUs (AMD EPYC).", "r²SCAN single point with band energies (6 atoms, 864 k-points, bands at 147 k-points, spin-polarised): 22 s on 16 vCPUs (AMD EPYC).", "Together these used 46 vCPU-minutes."]}}